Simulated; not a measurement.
{"formula": "Rb2PdPoO6", "space_group": "P-3m1", "property": "refractive index and optical absorption", "method": {"name": "r²SCAN by independent particles, moved to HSE06's gap, without excitons, local fields, phonons or spin–orbit coupling", "program": "dft", "known_error": "In our tests on 54 crystals with direct gaps over 1.2 eV, it missed the refractive index measured below the gap by 3% on average, while Abbe numbers were about a quarter too high, and absorption near the edge was often only half the measured."}, "notes": ["If p, d or f levels of Po form a band edge, spin–orbit coupling mixes them, which can brighten a weak or forbidden transition, though not one that parity forbids, and can shrink the spread between polarisations.", "If this gap lies between the filled and the empty d levels of Pd, excitations within that shell can absorb light far below it.", "The onsets share the error of HSE06's gap. We have no test on such crystals, and in our tests on nine compounds of Pd, Pt or Ir without moments, none an oxide, fluoride or chloride, HSE06 missed the measured gap by 0.3 eV on average, either way.", "The remaining notes are on the crystal's structure and ground state.", "Nearly all the compounds of Po from which the hull is built are copies of like elements' compounds, so a missing competing phase is likelier than usual.", "In our tests on compounds of Rh, Ir, Pd, Pt or Au with oxygen or a halogen, the gap in r²SCAN was typically 30 to 50% narrower than HSE06's, which may itself be too wide."], "values": {"refractive_index_at_long_wavelengths": 2.05, "electronic_permittivity": 4.22, "refractive_index_at_589_nm": 2.16, "refractive_index_at_589_nm_by_polarisation": {"across c": 1.97, "along c": 2.5}, "birefringence_at_long_wavelengths": 0.444, "birefringence_at_589_nm": 0.527, "abbe_number": 13, "onset_of_direct_absorption_at_1_per_μm_eV": 3.53, "onset_above_band_gap_eV": 0.35, "onset_of_direct_absorption_at_10_per_μm_eV": 3.94, "direct_absorption_at_589_nm_per_μm": 0, "efficiency_of_an_ideal_solar_cell_0.5_μm_thick_by_direct_absorption_percent": 1.2}, "structure": {"cell": {"a": 6.184, "c": 5.535}, "sites": [["Rb", "2d", "1/3", "2/3", 0.1543], ["Pd", "1a", 0, 0, 0], ["Po", "1b", 0, 0, 0.5], ["O", "6i", 0.1411, 0.8589, 0.7586]], "relaxed_in": "r²SCAN", "starting_structure": "a guess, made by putting other elements into another crystal's structure, with its cell estimated from like compounds, by learned potentials and a fit to DFT's volumes"}, "ground_state": {"method": "r²SCAN", "program": "dft", "energy_above_hull_meV_per_atom": 32, "magnetic_order": "none"}, "notes_on_the_results": {"notes": ["Every transition is moved up by 1.10 eV, which makes the least direct gap 3.18 eV, as in HSE06. That is also its band gap.", "The transition across r²SCAN's least direct gap, at Γ, is forbidden or nearly so: its Kane energy 2|p|²/m is under 0.01 eV. The first transition at that point whose mean Kane energy is 1 eV or more lies 0.71 eV higher.", "Direct absorption that is under 1 per μm, but can still matter in a thick piece, begins at the least direct gap of 3.18 eV.", "Some polarisation reaches 1 per μm at 3.50 eV, and at 3.68 eV all of them do, a spread of 0.17 eV. By axis, it is first reached at 3.50 eV across c and 3.68 eV along c.", "Up to 10 eV, the mean ε₂, smoothed by 0.1 eV, has 5 peaks, of which the lowest in energy and the most prominent are 10 at 4.5 eV, 11 at 6.1 eV, 2.9 at 7.9 eV and 3.1 at 8.7 eV.", "Sunlight (AM1.5G) offers 1.1 mA/cm² above the band gap of 3.18 eV, of which a film 500 nm thick on a mirror, with no reflection at its front, absorbs 0.5. With only the radiative loss of a perfect absorber with that gap, a film's efficiency would be 1.2%."]}, "run_times": {"this_property": ["HSE06 single point with band energies (10 atoms, 4×4×4 k-mesh, bands at 2 k-points): 20 s on 16 vCPUs (Intel Xeon).", "r²SCAN single point with independent-particle optics, 2 runs (10 atoms, 5×5×5 k-mesh): 18 s (1 k-point for the optics, 22 empty bands) and 7.0 min (42 empty bands, k·p interpolation between the k-points) on 4 vCPUs (Intel Xeon).", "Together these used 34 vCPU-minutes."]}}